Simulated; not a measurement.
{"formula": "PdSn4S3", "space_group": "Pm", "property": "Bader charges", "method": {"name": "r²SCAN+rVV10, with Bader's analysis of the density", "program": "our DFT code", "known_error": "In our tests on over 100 crystals, our DFT code's and VASP's mean charges of an element differed by 0.01 e in the median, and by about 0.3 e at most, in perchlorates, where our DFT code's match a calculation with all the electrons."}, "notes": ["Sites are numbered by element in the order of the structure's list, and are given only where an element's atoms differ by 0.05 e or more.", "A Bader charge is not an oxidation state: in a salt it's usually smaller, and in an alloy it also counts how the atoms share the space.", "Our own script averages the atoms' charges, and gives any maximum of the density on a bond between two like atoms of a non-metal or metalloid to those atoms.", "Electrons between the atoms, as in an electride, count as an atom's unless the density has a maximum there.", "The values leave out spin–orbit coupling."], "values": {"mean_charges_e": {"Pd": -0.66, "Sn": 0.93, "S": -1.03}, "charges_of_unlike_sites_e": {"Sn1": 0.86, "Sn2": 1.11, "Sn3": 1.04, "Sn4": 0.73}, "mean_basin_volumes_Å3": {"Pd": 22.9, "Sn": 21.5, "S": 24.6}}, "structure": {"cell": {"a": 4.097, "b": 3.881, "c": 11.71, "beta": 101.04}, "sites": [["Pd", "1a", 0, 0, 0], ["Sn", "1a", 0.146, 0, 0.2334], ["Sn", "1a", 0.8175, 0, 0.765], ["Sn", "1b", 0.1858, 0.5, 0.4969], ["Sn", "1b", 0.5079, 0.5, 0.0213], ["S", "1a", 0.7698, 0, 0.5434], ["S", "1b", 0.3684, 0.5, 0.7275], ["S", "1b", 0.6097, 0.5, 0.2469]], "relaxed_in": "r²SCAN+rVV10", "starting_structure": "a calculated one from the Open Quantum Materials Database"}, "ground_state": {"method": "r²SCAN+rVV10", "program": "our DFT code", "energy_above_hull_meV_per_atom": 87, "magnetic_order": "none"}, "run_times": {"this_property": ["Our DFT code, r²SCAN+rVV10 single point with Bader charges (8 atoms, 480 k-points): 15 s on 16 vCPUs (AMD EPYC)."]}}